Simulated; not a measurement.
{"formula": "Cs2RbNbTe4", "space_group": "I-42m", "property": "refractive index and optical absorption", "method": {"name": "r²SCAN+rVV10 by independent particles, moved to HSE06's gap, without excitons, local fields, phonons or spin–orbit coupling", "program": "dft", "known_error": "In our tests on 54 crystals with direct gaps over 1.2 eV, it missed the refractive index measured below the gap by 3% on average, while Abbe numbers were about a quarter too high, and absorption near the edge was often only half the measured."}, "notes": ["If p, d or f levels of Te form a band edge, spin–orbit coupling mixes them, which can shrink the spread between polarisations.", "The onsets share the error of HSE06's gap. In our tests on 150 semiconductors to which it gave 1 to 4 eV, HSE06 missed the measured gap by 0.3 eV on average, and was up to about 1 eV too narrow in ionic ones.", "Coordinates of k are in the reciprocal axes of the conventional cell.", "The remaining notes are on the crystal's structure and ground state.", "The gap in r²SCAN+rVV10 is typically 20 to 30% too narrow, by our tests.", "With spin–orbit coupling a gap in r²SCAN+rVV10 is usually too narrow, so it needn't be nearer the real one than the gap without."], "caution": "Some of these results are doubtful; see the notes after them.", "values": {"refractive_index_at_long_wavelengths": 2.35, "electronic_permittivity": 5.51, "refractive_index_at_589_nm": 2.88, "refractive_index_at_589_nm_by_polarisation": {"across c": 2.87, "along c": 2.91}, "birefringence_at_long_wavelengths": 0.018, "birefringence_at_589_nm": 0.042, "abbe_number": null, "onset_of_direct_absorption_at_1_per_μm_eV": 1.88, "onset_above_band_gap_eV": 0.02, "onset_of_direct_absorption_at_10_per_μm_eV": 2.3, "direct_absorption_at_589_nm_per_μm": 6.2, "efficiency_of_an_ideal_solar_cell_0.5_μm_thick_by_direct_absorption_percent": 25.0}, "structure": {"cell": {"a": 9.099, "c": 8.702}, "sites": [["Cs", "4c", 0, 0.5, 0], ["Rb", "2a", 0, 0, 0], ["Nb", "2b", 0, 0, 0.5], ["Te", "8i", 0.1669, 0.1669, 0.3256]], "relaxed_in": "r²SCAN+rVV10", "starting_structure": "a calculated one from the Open Quantum Materials Database"}, "ground_state": {"method": "r²SCAN+rVV10", "program": "dft", "energy_above_hull_meV_per_atom": 55, "magnetic_order": "none"}, "notes_on_the_results": {"notes": ["Every transition is moved up by 0.43 eV, which makes the least direct gap 1.85 eV, as in HSE06. That is also its band gap.", "The transition across r²SCAN+rVV10's least direct gap, at the zone-boundary point k = (1, 0, 0), is allowed: its Kane energy 2|p|²/m is 1.02 eV, as a mean over polarisations (1.5 across c and 0.00 along c). That is summed over the 2 transitions within about 0.03 eV of the lowest.", "Some polarisation reaches 1 per μm at 1.86 eV, and at 2.00 eV all of them do, a spread of 0.14 eV. By axis, it is first reached at 1.86 eV across c and 2.00 eV along c.", "Up to 9 eV, the mean ε₂, smoothed by 0.1 eV, has 6 peaks, of which the lowest in energy and the most prominent are 5.4 at 2.7 eV, 7.4 at 3.4 eV, 6.9 at 4.0 eV and 7.0 at 5.4 eV.", "Light of 589 nm lies above the direct gap, so the index there is the real part of a complex one, which we haven't tested and which can change fast with the wavelength. The mean index rises by 0.1507 from 656 to 486 nm, for an Abbe number of 12.5, which doesn't count, since the crystal absorbs at or near those wavelengths.", "Sunlight (AM1.5G) offers 18.2 mA/cm² above the band gap of 1.85 eV, of which a film 500 nm thick on a mirror, with no reflection at its front, absorbs 17.5. With only the radiative loss of a perfect absorber with that gap, a film's efficiency would be 25.0%.", "Spin–orbit coupling, which is left out, narrows the least direct gap by 0.16 eV, and may move the onsets by as much. The absorption at 589 nm could then be much stronger."]}, "run_times": {"this_property": ["HSE06 single point with band energies (8 atoms, 45 k-points, bands at 4 k-points): 24 s on 16 vCPUs (AMD EPYC).", "r²SCAN+rVV10 single point with independent-particle optics (8 atoms, 45 k-points, 117 bands, k·p interpolation between the k-points): 43 s on 4 vCPUs (AMD EPYC).", "r²SCAN+rVV10 single point with independent-particle optics (8 atoms, 45 k-points, 1 k-point for the optics, 21 empty bands): 30 s on 4 vCPUs (AMD EPYC).", "Together these used 11 vCPU-minutes."]}}